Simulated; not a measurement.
{"formula": "CaV2O4", "space_group": "P2_1/c", "property": "orbital make-up of the electronic states", "method": {"name": "r²SCAN+U (U = 1 eV on V), with Löwdin's projections of the states", "program": "our DFT code", "known_error": "In our tests on eleven compounds of Cr to Ni, VASP's U, which acts on other orbitals than our DFT code's, gave the d states 1 to 9 points more of the valence edge, in one made the lowest empty state another band's, and moved the d states' centre up by up to 0.4 eV and the anion's p down by up to 0.6 in the five where those were compared, while another choice of orbitals often changes a share by 10 to 60% of itself."}, "notes": ["Our DFT code projects the states on free atoms' orbitals, made orthogonal by Löwdin's method, and our own script averages over energy, so counts and shares are approximate.", "A shell's centre is the mean energy of the middle 80% of its filled states, over all its element's atoms, and its marks are the means around their 10% and 90% points. Its count includes its share of the bonds, so a formally empty shell has one too.", "What a shell has below the lowest energy that is counted, as in the 2s bands of N, O and F, is left out, so its count can be short.", "Energies are from the valence-band top, and states are counted down to −12 eV. A shell may have gaps between its marks, so its centre is a mean and needn't be a level. Weight in a distant band can pull a mark far out, and the centre too.", "The U lowers the filled states of the shell that it acts on and raises the empty ones, so these figures depend on its size.", "The shares of the highest filled and the lowest empty state are means over any states that are degenerate with them. Those within 0.3 eV can differ, since a flatter band nearby can outweigh that state.", "The rest of the states lies in shells that aren't named, such as most elements' outer s, or in no orbital, as between the atoms. Most metals' empty p shells aren't projected on, so their neighbours' counts and shares take in part of that weight.", "The empty d shell of Ca is projected on for the shares, and not for the counts.", "The d shell of Ca is wide enough to take in part of the neighbours' states, so its weight in the filled states can be too high.", "The remaining notes are on the crystal's structure and ground state.", "In our tests on oxides, the gap in r²SCAN with a U missed measured ones by 0.5 eV on average, and was about as often too wide as too narrow.", "r²SCAN+U can choose the wrong magnetic order, or give one to a crystal that really has none.", "With a U, an order of the d orbitals can distort a crystal far more than it really does."], "caution": "The crystal's structure or ground state is in some doubt; see the notes after the results.", "structure": {"cell": {"a": 3.021, "b": 10.671, "c": 9.198, "beta": 90.84}, "sites": [["Ca", "4e", 0.2404, 0.154, 0.244], ["V", "4e", 0.2499, 0.1118, 0.5664], ["V", "4e", 0.2563, 0.6048, 0.581], ["O", "4e", 0.2225, 0.2188, 0.9782], ["O", "4e", 0.2484, 0.5725, 0.0819], ["O", "4e", 0.2583, 0.5253, 0.3835], ["O", "4e", 0.271, 0.6632, 0.7907]], "relaxed_in": "r²SCAN+U (U = 1 eV on V)", "starting_structure": "a measured one from the Crystallography Open Database"}, "values": {"filled_shells": {"V 3d": {"electrons_per_atom": 3.1, "centre_eV": -2.32, "lower_mark_eV": -5.7, "upper_mark_eV": -0.1}, "O 2p": {"electrons_per_atom": 5.1, "centre_eV": -4.23, "lower_mark_eV": -5.9, "upper_mark_eV": -2.6}}, "shares_within_0.3_eV_of_the_valence_band_top_percent": {"V 3d": 79, "O 2p": 19, "Ca 3d": 1, "the rest": 2}, "shares_within_0.3_eV_of_the_conduction_band_bottom_percent": {"V 3d": 87, "O 2p": 10, "Ca 3d": 2, "the rest": 2}, "shares_of_the_highest_filled_state_percent": {"V 3d": 74, "O 2p": 24, "Ca 3d": 1, "the rest": 1}, "shares_of_the_lowest_empty_state_percent": {"V 3d": 84, "O 2p": 11, "Ca 3d": 3, "the rest": 2}}, "ground_state": {"method": "r²SCAN+U", "program": "our DFT code", "energy_above_hull_meV_per_atom": 0, "magnetic_order": "antiferromagnetic"}, "notes_on_the_results": {"notes": ["The remaining notes are on the crystal's structure and ground state.", "The crystal's relaxation began in space group Pnma with 28 atoms in the primitive cell, and didn't keep that symmetry.", "Only estimates put some other structures of this formula higher, so one may still be lower. They rest partly on stored DFT results in our DFT code's r²SCAN+U, and partly on structures that a learned potential relaxed, and DFT didn't.", "The electrons with a U may settle in several states, and this is the lowest that a search found in this cell."]}, "run_times": {"this_property": ["Our DFT code, r²SCAN+U single point with density of states, 2 runs (56 atoms, 36 k-points, 324-point k-mesh for the density of states, spin-polarised): 5.2 to 7.4 min each on 16 vCPUs (AMD EPYC).", "Of these, the runs added for the analysis of the shells used 2.0 vCPU-hours.", "Of these, the runs added for the analysis of the band edges used 83 vCPU-minutes."]}}